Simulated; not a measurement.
{"formula": "NbPd2Pt5", "space_group": "I4/mmm", "property": "relaxed structure and formation energy", "method": {"name": "r²SCAN", "program": "our DFT code", "known_error": "On alloys and other crystals with few anions or none in our tests, it missed measured formation enthalpies by 0.05 eV per atom and volumes by 1.5% on average. Its competing phases and elements may have used any of our builds. Put on one zero, their energies agreed within 0.13 meV per atom in nine of ten, but about one magnetic run in fifty ended in another state."}, "notes": ["A learned potential took the relaxation's first steps, and DFT finished it. No distortion of lower symmetry was looked for, except any that an order of spins or orbitals brings, so the crystal may be unstable against one.", "The values with spin–orbit coupling rest on a further run, with no atom moved. All the others leave it out. In our tests on six compounds, our DFT code and VASP differed by 0.01 eV per atom on average in the coupling's effect on the formation energy.", "The hull is built from a list of measured and predicted phases of these elements, in the same method. Most of those were relaxed by a learned potential and then loosely by DFT, which in a few left the potential's cell as it was.", "In our tests the cohesive energies of 22 transition metals missed by 0.4 eV per atom on average, and a compound carries its elements' errors in proportion.", "The states at the Fermi level are averaged over about 0.1 eV.", "A label such as Pt1 counts that element's sites, in the structure's order.", "The formation energy is relative to bcc Nb, fcc Pd (ferromagnetic in r²SCAN, unlike the real metal; the moments lower that metal by about 10 meV per Pd atom) and fcc Pt.", "Our list of phases has no other structure of this formula, so none was compared."], "structure": {"cell": {"a": 3.971, "c": 15.639}, "sites": [["Nb", "2a", 0, 0, 0], ["Pd", "4e", 0, 0, 0.253], ["Pt", "2b", 0, 0, 0.5], ["Pt", "8g", 0, 0.5, 0.1216]], "relaxed_in": "r²SCAN", "before_relaxation": {"source": "a calculated one from the Alexandria database", "space_group": "I4/mmm", "cell": {"a": 4.007, "c": 15.745}, "sites": [["Nb", "2a", 0, 0, 0], ["Pd", "4e", 0, 0, 0.2531], ["Pt", "2b", 0, 0, 0.5], ["Pt", "8g", 0, 0.5, 0.1217]]}}, "values": {"formation_energy_eV_per_atom": -0.422, "energy_above_hull_meV_per_atom": 1, "cohesive_energy_eV_per_atom": 5.8, "band_gap_eV": 0.0, "states_at_fermi_level_per_eV_per_atom": 0.98, "unenhanced_sommerfeld_coefficient_mJ_per_K2_per_mol_of_atoms": 2.3, "density_g_per_cm3": 17.25, "volume_Å3_per_atom": 15.41, "magnetic_order": "none", "formation_energy_with_spin_orbit_eV_per_atom": -0.409, "band_gap_with_spin_orbit_eV": 0.0, "states_at_fermi_level_with_spin_orbit_per_eV_per_atom": 0.96, "dimensions_of_bonding": 3, "is_polar": false, "nearest_neighbours_Å": {"Nb–Pt": 2.75, "Pt–Pt": 2.75, "Pd–Pt": 2.79}, "neighbours": {"Nb": "12 Pt (8 at 2.75 and 4 at 2.81 Å) [cuboctahedron]", "Pd": "8 Pt (4 at 2.79 and 4 at 2.86 Å) and 4 Pd at 2.81 Å [cuboctahedron]", "Pt1": "8 Pt at 2.75 Å and 4 Nb at 2.81 Å [cuboctahedron]", "Pt2": "2 Nb at 2.75 Å, 6 Pt (2 at 2.75 and 4 at 2.81 Å) and 4 Pd (2 at 2.79 and 2 at 2.86 Å) [cuboctahedron]"}, "shortest_distances_of_other_pairs_Å": {"Nb–Pd": 3.96, "Nb–Nb": 3.97}, "lowest_mixture_of_other_formulas": [{"formula": "NbPd4Pt4", "space_group": "I4/mmm", "share_of_atoms": 0.562, "formation_energy_eV_per_atom": -0.375, "structure_is_from": "Alexandria"}, {"formula": "NbPt8", "space_group": "I4/mmm", "share_of_atoms": 0.338, "formation_energy_eV_per_atom": -0.415, "structure_is_by_analogy": true}, {"formula": "NbPt3", "space_group": "Pmmn", "share_of_atoms": 0.1, "formation_energy_eV_per_atom": -0.724, "structure_is_from": "the Materials Project"}], "energy_above_that_mixture_meV_per_atom": 1}, "notes_on_the_results": {"notes": ["The relaxed crystal is itself among the listed phases, one from Alexandria.", "No lower state came from starting with parallel or opposed spins."]}, "run_times": {"relaxation_and_ground_state": ["The learned potential PET-MAD, first guess at the structure, which DFT may not use (8 atoms): 19 s on 4 vCPUs (AMD EPYC).", "Our DFT code, r²SCAN single point, 17 runs (8 atoms): from 7 s (243 k-points, light settings) to 28 s (243 k-points, spin-polarised, light settings) on 4 vCPUs (AMD EPYC), summing to 4.0 min.", "Our DFT code, r²SCAN single point, 4 runs (16 atoms, spin-polarised, light settings): from 15 s (196 k-points) to 32 s (288 k-points) on 16 vCPUs (AMD EPYC), summing to 77 s.", "Our DFT code, r²SCAN relaxation (8 atoms, 400 k-points, 5 steps): 19 s on 4 vCPUs (AMD EPYC).", "Our DFT code, r²SCAN relaxation (8 atoms, 800 k-points, 5 steps): 10 s on 16 vCPUs (AMD EPYC).", "Our DFT code, r²SCAN single point with band energies (8 atoms, 400 k-points, bands at 172 k-points): 26 s on 4 vCPUs (AMD EPYC).", "Our DFT code, r²SCAN single point with density of states (8 atoms, 144 k-points, 1,152-point k-mesh for the density of states): 17 s on 4 vCPUs (AMD EPYC).", "Our DFT code, r²SCAN+SOC single point with density of states (8 atoms, 144 k-points, 1,152-point k-mesh for the density of states): 16 s on 16 vCPUs (AMD EPYC).", "Together these used 49 vCPU-minutes."]}}